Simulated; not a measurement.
{"formula": "Ni4Ta2O9", "space_group": "P-3c1", "property": "lattice thermal conductivity", "of": {"temperature_K": 300}, "method": {"name": "the phonons' Boltzmann equation with three-phonon, four-phonon and isotope scattering but none by spins, and wave-like tunnelling between branches, on forces from r²SCAN+U", "program": "The DFT code, phono3py 4.13 and FourPhonon 1.3, with our own scripts for the force constants", "known_error": "In our test of r²SCAN near 300 K on 44 crystals that are bonded in three dimensions, it lay typically 13% above single crystals' measured values and 50% above polycrystals', and one in ten was off by a factor of 2. None of those was a metal or a magnet, or held hydrogen."}, "notes": ["The crystal is taken as perfectly ordered, and any mixing of its elements on one kind of site, as in a solid solution, would usually lower the conductivity, and greatly if their masses differ widely.", "The conductivity is a mean over directions, for the perfect lattice as it is at 0 K, whether or not that survives to this temperature.", "The force constants were fitted to the forces in 48 randomly displaced supercells, with Born charges found by perturbation theory with PBEsol+U, on the crystal as relaxed in that, with a U of 6.2 eV on Ni.", "The forces are those of the antiferromagnetic state that was calculated, at 0 K. Heat that the spins carry is left out, and so is their scattering of phonons. That scattering would lower the lattice's part, above all where the spins are disordered. In our test at 300 K, MnF₂, MnO and MnTe, and NiO and Fe₂O₃ with a U, came out at 0.7 to 1.4 times their measured conductivities, but Cr₂O₃ at 3.4 times.", "The strongest bonds set the cubic forces' share, which says little of a loosely held atom.", "The carriers' medians are weighted by the heat that each mode carries, and that of the free path needn't be the product of the other two. These medians follow whichever modes still carry the heat, so more scattering can raise them.", "Branches are counted from the lowest at each wavevector.", "The phonons' mesh has 147 wavevectors, and a listed mode's share of the heat is that of all its equivalent wavevectors together. The modes nearest Γ also stand for the longer waves that the mesh misses, so their shares, and those of the lowest frequencies, depend on the mesh.", "Tunnelling between branches is in the conductivity, and is left out of the shares of the heat and of the medians.", "An element's sites are numbered in the order in which the structure lists them.", "The heat capacity and the diffusivity too are the vibrations' alone.", "Wavevectors q are in the reciprocal axes of the conventional cell.", "The values leave out spin–orbit coupling.", "The remaining notes are on the crystal's structure and ground state.", "In our tests on oxides of divalent Mn or Ni, the gap in r²SCAN with a U was mostly too narrow, by up to 1.8 eV.", "r²SCAN+U can choose the wrong magnetic order, or give one to a crystal that really has none."], "structure": {"cell": {"a": 5.105, "c": 14.093}, "sites": [["Ni", "4d", "1/3", "2/3", 0.0121], ["Ni", "4d", "1/3", "2/3", 0.3139], ["Ta", "4c", 0, 0, 0.1433], ["O", "6f", 0.2907, 0, 0.25], ["O", "12g", 0.0228, 0.3458, 0.9161]], "relaxed_in": "r²SCAN+U (U = 2.4 eV on Ni)", "starting_structure": "a calculated one from the Alexandria database"}, "values": {"conductivity_W_per_m_K": 8.2, "conductivity_by_axis_W_per_m_K": {"a": 8.2, "b": 8.2, "c": 8.2}, "isotopically_pure_conductivity_W_per_m_K": 8.3, "conductivity_in_100_nm_grains_W_per_m_K": 4.4, "conductivity_by_axis_within_one_100_nm_grain_W_per_m_K": {"a": 4.7, "b": 4.7, "c": 3.8}, "frequency_below_which_heat_is_carried_in_100_nm_grains_cm-1": {"50%": 73, "90%": 190}, "percent_of_heat_by_the_lowest_three_branches_in_100_nm_grains": 50, "lattice_thermal_diffusivity_mm2_per_s": 2.7, "isochoric_heat_capacity_MJ_per_m3_K": 3.01, "heat_carriers": {"median_free_path_nm": 83, "median_speed_km_per_s": 3.1, "median_lifetime_ps": 20, "percent_of_heat_capacity_that_carries_half_the_heat": 0.43}, "frequency_below_which_heat_is_carried_cm-1": {"50%": 59, "90%": 121}, "percent_of_heat_by_frequency_cm-1": {"0 to 40": 17, "40 to 60": 34, "60 to 80": 26, "80 to 100": 7, "100 to 120": 5, "120 to 140": 3, "140 to 160": 1, "160 to 180": 1, "180 to 200": 1, "over 200": 4}, "percent_of_heat_by_branch": {"1": 16, "2": 30, "3": 13, "4": 7, "5": 17, "6": 1, "7 to 90": 16}, "modes_that_carry_the_most_heat": [{"branch": 5, "at": "q = (0, 0, 1/3)", "equivalent_wavevectors": 2, "frequency_cm-1": 49, "speed_km_per_s": 6.1, "lifetime_ps": 77, "percent_of_heat": 10.1}, {"branch": 3, "at": "q = (1/7, 0, 0)", "equivalent_wavevectors": 6, "frequency_cm-1": 66, "speed_km_per_s": 5.6, "lifetime_ps": 21, "percent_of_heat": 9.0}, {"branch": 2, "at": "q = (1/7, 0, 0)", "equivalent_wavevectors": 6, "frequency_cm-1": 34, "speed_km_per_s": 3.1, "lifetime_ps": 66, "percent_of_heat": 8.5}, {"branch": 2, "at": "q = (0, 1/7, 1/3)", "equivalent_wavevectors": 6, "frequency_cm-1": 44, "speed_km_per_s": 3.1, "lifetime_ps": 76, "percent_of_heat": 7.9}, {"branch": 2, "at": "q = (1/7, 0, 1/3)", "equivalent_wavevectors": 6, "frequency_cm-1": 43, "speed_km_per_s": 3.1, "lifetime_ps": 44, "percent_of_heat": 4.8}, {"branch": 1, "at": "q = (0, 1/7, 1/3)", "equivalent_wavevectors": 6, "frequency_cm-1": 42, "speed_km_per_s": 3.0, "lifetime_ps": 45, "percent_of_heat": 4.6}, {"branch": 5, "at": "q = (1/7, 0, 1/3)", "equivalent_wavevectors": 6, "frequency_cm-1": 80, "speed_km_per_s": 5.4, "lifetime_ps": 13, "percent_of_heat": 4.0}, {"branch": 1, "at": "q = (1/7, 0, 0)", "equivalent_wavevectors": 6, "frequency_cm-1": 33, "speed_km_per_s": 3.0, "lifetime_ps": 28, "percent_of_heat": 3.5}], "heat_capacity_weighted_anharmonic_linewidth_percent_of_frequency": 2.1, "cubic_forces_at_classical_thermal_displacements_percent_of_harmonic": 16, "four_phonon_percent_of_heat_carrying_phonons_scattering": 5, "tunnelling_percent_of_conductivity": 5}, "ground_state": {"method": "r²SCAN+U", "program": "dft", "energy_above_hull_meV_per_atom": 17, "magnetic_order": "antiferromagnetic"}, "notes_on_the_results": {"notes": ["The conductivity would be 5% higher without four-phonon scattering, and unchanged in the relaxation-time approximation.", "Our own correction for the longest sound waves, which phono3py's mesh samples poorly, gives 22% of the conductivity.", "The grains' walls are taken to scatter every phonon. The conductivity in grains includes 0.45 W/(m K) of tunnelling, which was calculated again with the walls' scattering added to the modes' widths. The values by axis within one grain include tunnelling.", "Tunnelling isn't calculated again for the mean values without four-phonon scattering and with one isotope of each element, but is held at 0.44 W/(m K).", "By the fitted force constants, the lowest optical mode at Γ is 63 cm⁻¹, moving the atoms mostly perpendicular to c, with 62% of its kinetic energy on Ta, 26% on Ni (23% on Ni1) and 12% on O (12% on O2); and the lowest mode of the waves that double the cell, at A, is 35 cm⁻¹, moving the atoms mostly perpendicular to c, with 52% of its kinetic energy on Ta, 30% on Ni (16% on Ni1 and 14% on Ni2) and 18% on O (12% on O2). Under 40 cm⁻¹ the fit can be off by tens of cm⁻¹, and can hide a weak instability. A mode can be low because its atoms are heavy, so these shares needn't show which atom is held most loosely.", "A separate calculation of its harmonic spectrum, by frozen waves, found no imaginary mode at its own wavevectors."]}, "run_times": {"this_property": ["Drawing of randomly displaced supercells: 2 s on 4 vCPUs (AMD EPYC).", "r²SCAN+U single point, 52 runs (spin-polarised): from 21 s (90 atoms, 3 k-points) to 2.4 min (150 atoms, 2×2×2 k-mesh) on 16 vCPUs (AMD EPYC), summing to 42 min.", "PBEsol+U single point (30 atoms, 36 k-points, spin-polarised): 23 s on 4 vCPUs (AMD EPYC).", "PBEsol+U single point (30 atoms, 144 k-points, spin-polarised): 21 s on 16 vCPUs (AMD EPYC).", "PBEsol+U relaxation (30 atoms, 36 k-points, spin-polarised, 6 steps): 22 s on 16 vCPUs (AMD EPYC).", "PBEsol+U single point with band energies, 3 runs (30 atoms, 144 k-points, spin-polarised): from 33 s (bands at 25 k-points) to 42 s (bands at 49 k-points) on 16 vCPUs (AMD EPYC), summing to 1.9 min.", "PBEsol+U DFPT permittivity and Born charges with their ground state (30 atoms, 36 k-points, further k-points of its own for the field's response, spin-polarised): 56 s on 16 vCPUs (AMD EPYC).", "phono3py and FourPhonon, phonon Boltzmann transport with three-phonon scattering and randomly sampled four-phonon processes, after a fit of force constants to given forces (30 atoms, 147 three-phonon q-points): 5.1 min on 16 vCPUs (AMD EPYC).", "Together these used 14 vCPU-hours."]}}